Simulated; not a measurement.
{"formula": "La2Pd3PtGe4", "space_group": "P-4m2", "property": "electric field gradients and quadrupole couplings", "method": {"name": "r²SCAN", "program": "our DFT code", "known_error": "These runs use's own PAW data, which differ from the ground state's."}, "notes": ["The gradients are for atoms at rest. Vzz is the tensor's principal value of largest size. A coupling is the size of eQVzz/h, for the isotope's tabulated quadrupole moment Q (Stone, IAEA, INDC(NDS)-0833, 2021). A site's number counts its element's sites in the structure's order.", "Spin–orbit coupling is left out, which can move the gradients at and beside Pt. In our tests it moved some heavy elements' by next to nothing, and Bi's in Bi₂Se₃ by over half.", "We haven't compared a gradient at Pt with measurement, so the known error doesn't cover it."], "caution": "Some of these results are doubtful; see the notes after them.", "structure": {"cell": {"a": 4.4, "c": 10.056}, "sites": [["La", "2g", 0, 0.5, 0.2539], ["Pd", "1a", 0, 0, 0], ["Pd", "2g", 0, 0.5, 0.6246], ["Pt", "1b", 0.5, 0.5, 0], ["Ge", "1c", 0.5, 0.5, 0.5], ["Ge", "1d", 0, 0, 0.5], ["Ge", "2g", 0, 0.5, 0.8728]], "relaxed_in": "r²SCAN", "starting_structure": "a calculated one from the Alexandria database"}, "values": {"sites": {"La": {"Vzz_1e21_V_per_m2": 1.93, "asymmetry": 0.76, "isotope": "139La", "quadrupole_coupling_size_MHz": 9.61, "highest_NQR_line_MHz": 1.93}, "Pd1": {"Vzz_1e21_V_per_m2": 3.36, "asymmetry": 0.0, "isotope": "105Pd", "quadrupole_coupling_size_MHz": 53.6, "highest_NQR_line_MHz": 16.1}, "Pd2": {"Vzz_1e21_V_per_m2": null}, "Pt": {"Vzz_1e21_V_per_m2": -0.21, "asymmetry": 0.0, "Vzz_axis": "along c"}, "Ge1": {"Vzz_1e21_V_per_m2": -10.3, "asymmetry": 0.0, "isotope": "73Ge", "quadrupole_coupling_size_MHz": 48.9, "highest_NQR_line_MHz": 8.14}, "Ge2": {"Vzz_1e21_V_per_m2": -10.1, "asymmetry": 0.0, "isotope": "73Ge", "quadrupole_coupling_size_MHz": 47.8, "highest_NQR_line_MHz": 7.96}, "Ge3": {"Vzz_1e21_V_per_m2": 0.68, "asymmetry": 0.56, "isotope": "73Ge", "quadrupole_coupling_size_MHz": 3.23, "highest_NQR_line_MHz": 0.524}}}, "ground_state": {"method": "r²SCAN", "program": "our DFT code", "energy_above_hull_meV_per_atom": 27, "magnetic_order": "none"}, "notes_on_the_results": {"notes": ["In 10²¹ V/m², Vzz comes out as −0.22 (asymmetry 0.16) at Pd2. That isn't given as a value, since it changes much with the k-points.", "At Pt, a coarser mesh of k-points changes the gradient by 12%.", "By Löwdin's projections in our DFT code, Pt's d orbitals hold 8.99 electrons, and dxy + dx²−y² − (dxz + dyz)/2 − dz² is −0.03, with z along the axis of Vzz. These counts move charge from anions to cations, so they compare only between sites with like neighbours, and to about 0.03 electron. A positive imbalance makes Vzz more positive, but uneven p orbitals, which aren't counted, often outweigh it.", "The gradient at Pd1 and Pt is what is left of large parts that cancel. In our repeats of gradients over 0.3 × 10²¹ V/m² that passed our other checks, our DFT code's and VASP's sizes differed by over a quarter at 3 of 36 sites of Pd.", "At La, Pd1, Ge1, Ge2 and Ge3, a coarser mesh of k-points may change the gradient by up to a quarter, or by 0.04 × 10²¹ V/m² where it is small."]}, "run_times": {"this_property": ["Our DFT code, r²SCAN single point with electric field gradients (10 atoms, 2,028 k-points): 1.8 min on 4 vCPUs (Intel Xeon).", "Our DFT code, r²SCAN single point with electric field gradients on a coarser k-mesh as a check (10 atoms, 968 k-points): 58 s on 4 vCPUs (Intel Xeon).", "Our DFT code, r²SCAN single point (10 atoms, 486 k-points): 58 s on 4 vCPUs (AMD EPYC).", "Together these used 15 vCPU-minutes."]}}